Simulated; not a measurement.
{"formula": "SrMg5P4", "space_group": "P-3m1", "property": "surface energy and band edges", "of": {"face": "(1 0 -1 0)", "termination": "half a plane of Mg2P2, with half a plane of Mg2P2 at 1.22 Å and SrMg at 2.44 Å beneath it as cut"}, "method": {"name": "r²SCAN on a slab, with HSE06 for the band edges that are marked so", "program": "dft", "known_error": "In our tests on ten faces, ionisation energies were on average 0.4 eV off in HSE06 and 0.8 in r²SCAN, and up to 1.1 and 1.7 too low (MgO), and seven faces' affinities 0.3 and 0.4 eV off on average, and up to 0.9 and 1.2; the surface energy is untested."}, "notes": ["The band edges are the crystal's own, and leave out the face's states in the gap.", "The cut isn't flat, but goes round some atoms.", "The cut breaks 13.7 Mg–P (2.55 to 2.88 Å) and 3.4 Sr–P (3.12 Å) bonds per nm², for the two new faces together.", "The slab is bare and stoichiometric. A learned potential (PET-OMat) chose its cut and starting positions, from which r²SCAN relaxed it, with its middle held. A reconstruction may have been missed.", "The remaining notes are on the crystal's structure and ground state.", "The gap in r²SCAN is typically 20 to 30% too narrow, by our tests."], "values": {"surface_energy_J_per_m2": 0.89, "ionisation_energy_eV": 5.21, "electron_affinity_eV": 3.6, "ionisation_energy_hse06_eV": 5.41, "electron_affinity_hse06_eV": 3.51, "gap_at_face_eV": 1.23, "filled_surface_states_above_valence_top_eV": 0.39, "tensile_surface_stress_averaged_over_directions_N_per_m": -0.6, "outer_atoms_move_out_from_slab_middle_A": {"Mg": -0.42, "P": -0.46}}, "structure": {"cell": {"a": 4.221, "c": 13.795}, "sites": [["Sr", "1a", 0, 0, 0], ["Mg", "1b", 0, 0, 0.5], ["Mg", "2d", "1/3", "2/3", 0.1974], ["Mg", "2d", "1/3", "2/3", 0.666], ["P", "2d", "1/3", "2/3", 0.3894], ["P", "2d", "1/3", "2/3", 0.8585]], "relaxed_in": "r²SCAN", "starting_structure": "a calculated one, made by putting other elements into a structure from the Materials Project or the Crystallography Open Database and relaxing it with the learned potential PET-OMat", "slab": {"atoms": 50, "thickness_A": 18.3, "surface_cell": {"a": 4.22, "b": 13.79, "gamma": 90.0}}}, "ground_state": {"method": "r²SCAN", "program": "dft", "energy_above_hull_meV_per_atom": 25, "magnetic_order": "none"}, "notes_on_the_results": {"notes": ["Another cut of this face gives 0.96 J/m²."]}, "run_times": {"this_property": ["The learned potential PET-OMat, first guess at the structure, which DFT may not use (10 atoms): 7 s on 4 vCPUs (Intel Xeon).", "The learned potential PET-OMat, screening and relaxations of candidate slabs, 3 runs (at most 128 atoms): from 18 s (1 face) to 4.9 min (13 faces) on 16 vCPUs, summing to 5.9 min.", "r²SCAN relaxation in a fixed cell, 8 runs (cell with vacuum): from 16 s (20 atoms, 12 k-points, 4 steps) to 1.7 min (100 atoms, 4 k-points, 5 steps) on 16 vCPUs (Intel Xeon), summing to 6.4 min.", "r²SCAN single point, 8 runs (cell with vacuum): from 13 s (30 atoms, 10 k-points) to 1.8 min (100 atoms, 6 k-points) on 16 vCPUs (Intel Xeon), summing to 5.0 min.", "r²SCAN single point, 8 runs: from 15 s (10 atoms, 70 k-points) to 36 s (40 atoms, 3 k-points, cell with vacuum) on 4 vCPUs (Intel Xeon), summing to 2.9 min.", "r²SCAN single point with band energies, 4 runs (cell with vacuum): from 49 s (50 atoms, 10 k-points, bands at 21 k-points) to 2.9 min (100 atoms, 6 k-points, bands at 17 k-points) on 16 vCPUs (Intel Xeon), summing to 6.0 min.", "r²SCAN single point with band energies, 2 runs (10 atoms, bands at 1 k-point): 7 s (36 k-points) and 8 s (72 k-points) on 4 vCPUs (Intel Xeon).", "HSE06 single point (10 atoms, 72 k-points): 11 s on 16 vCPUs (AMD EPYC).", "HSE06 single point, 4 runs (cell with vacuum): from 24 s (20 atoms, 6 k-points) to 2.6 min (60 atoms, 2 k-points) on 16 vCPUs (Intel Xeon), summing to 4.9 min.", "Together these used 7.8 vCPU-hours.", "These runs were for 4 cuts of its faces together."]}}